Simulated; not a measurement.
{"formula": "Ca3Ga3SbSi2O14", "space_group": "P321", "property": "dielectric response", "method": {"name": "r²SCAN perturbation theory, at 0 K", "program": "dft", "known_error": "In our tests against measurements, in r²SCAN, electronic permittivities of main-group and closed-shell compounds were typically 4% too high (65 crystals)."}, "notes": ["The indices and the reflectance, at normal incidence, hold well below the gap and above the vibrations, and the polarisability is by Clausius and Mossotti's relation. A single permittivity is a mean over directions, and the single index and the reflectance follow from the mean electronic permittivity. The principal indices are listed lowest first, and the birefringence is their spread.", "Tensors have x along a and y in the plane of a and b, and a Born tensor is that of the atom at its site's listed position, with a row for each direction of the field. An element's sites are numbered in the structure's order.", "The listed frequencies are harmonic, at Γ and transverse, with each degenerate set given once. Stability away from Γ wasn't calculated.", "The values leave out spin–orbit coupling.", "The remaining notes are on the crystal's structure and ground state.", "The gap in r²SCAN is typically 20 to 30% too narrow, by our tests."], "caution": "Some of these results are doubtful; see the notes after them.", "structure": {"cell": {"a": 8.099, "c": 4.994}, "sites": [["Ca", "3e", 0.4265, 0, 0], ["Ga", "3f", 0.7467, 0, 0.5], ["Sb", "1a", 0, 0, 0], ["Si", "2d", "1/3", "2/3", 0.4512], ["O", "2d", "1/3", "2/3", 0.7712], ["O", "6g", 0.0857, 0.2256, 0.7661], ["O", "6g", 0.156, 0.68, 0.3128]], "relaxed_in": "r²SCAN", "starting_structure": "a calculated one from the Materials Cloud three-dimensional crystals database, as copied in the data set Massive Atomic Diversity"}, "values": {"static_permittivity": null, "electronic_permittivity": 3.14, "ionic_permittivity": null, "refractive_index": 1.77, "principal_refractive_indices": [1.762, 1.762, 1.79], "birefringence": 0.028, "reflectance_below_the_gap": 0.078, "electronic_polarisability_Å3_per_formula_unit": 28.2, "static_permittivity_tensor": null, "electronic_permittivity_tensor": [[3.11, 0, 0], [0, 3.11, 0], [0, 0, 3.21]], "born_charges_e": [{"site": "Ca", "mean": 2.49, "tensor": [[2.7, 0, 0], [0, 2.35, -0.05], [0, -0.08, 2.41]]}, {"site": "Ga", "mean": 2.89, "tensor": [[3.14, 0, 0], [0, 2.6, 0.27], [0, -0.2, 2.94]]}, {"site": "Sb", "mean": 4.3, "tensor": [[3.91, 0, 0], [0, 3.91, 0], [0, 0, 5.07]]}, {"site": "Si", "mean": 3.03, "tensor": [[3.11, 0.07, 0], [-0.07, 3.11, 0], [0, 0, 2.87]]}, {"site": "O1", "mean": -1.78, "tensor": [[-1.61, 0.01, 0], [-0.01, -1.61, 0], [0, 0, -2.12]]}, {"site": "O2", "mean": -1.91, "tensor": [[-1.64, -0.01, 0.34], [0.02, -1.94, 0.34], [0.31, 0.3, -2.14]]}, {"site": "O3", "mean": -1.92, "tensor": [[-2.57, 0.21, -0.1], [0.23, -1.54, -0.14], [-0.08, -0.15, -1.63]]}], "infrared_active_frequencies_cm-1": [35, 73, 109, 113, 144, 147, 160, 170, 200, 212, 228, 237, 248, 273, 305, 311, 317, 334, 339, 453, 460, 507, 547, 550, 567, 612, 617, 660, 668, 736, 878, 886, 932, 995], "permittivity_that_each_adds": null, "other_optical_frequencies_cm-1": [162, 199, 239, 263, 357, 580, 620, 756, 889, 996], "highest_polar_longitudinal_frequency_cm-1": 1037}, "ground_state": {"method": "r²SCAN", "program": "dft", "energy_above_hull_meV_per_atom": 0, "magnetic_order": "none"}, "notes_on_the_results": {"notes": ["The static permittivity is too unsure to count as a result. It rests on a polar vibration so soft, at 35 cm⁻¹, that a small error in the forces would change it by more than a fifth. As calculated, the static permittivity would be 20.6 in the plane of a and b and 33.7 along c, with a mean of 25.0. The polar vibrations' mean frequency, weighted by what each adds and taken over inverse squares, is only roughly 51 cm⁻¹.", "The lowest optical vibration's kinetic energy is 77% O and 19% Ca, and the highest one's 57% O and 42% Si."]}, "run_times": {"this_property": ["r²SCAN DFPT Γ-point phonons, permittivity and Born charges with their ground state (23 atoms, 36 k-points, 36-point k-mesh for the density and further k-points of its own for the field's response): 59 s on 16 vCPUs (AMD EPYC)."]}}